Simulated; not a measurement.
{"material": "amorphous SiO₂/largely crystalline HfO₂ with an oxide layer of 75% Tc and 25% B", "family": "dipole layers between amorphous silica and largely crystalline hafnia", "design": {"dopant": "B", "codopant": "Tc", "share": 75}, "added_cations_1e14_per_cm2": {"B": 1.81, "Tc": 5.44}, "method": "Learned potentials made this structure. NEP89 quenched the two films, and PET-MAD relaxed them, and then, with every mass set to 25 u, melted the middle of the stack at 5000 K, held it at 3200 K for 4.5 ps, cooled it to 1400 K in 9 ps and then to 100 K, and relaxed it. r²SCAN at 500 eV (PAW, Γ point, dipole correction) then relaxed it for up to 12 steps, towards 0.12 eV/Å. Atoms tagged 0 stayed where the potentials put them, and those tagged 2 moved as one body. The undoped stacks' and crystalline oxides' values were calculated beforehand in the DFT code, with the same PAW files. A threshold shift is the vacuum step of a blank, which is the same stack with a layer of HfO₂, less this stack's. In trials with Tc alone, no chain of bonds joined the silica to the hafnia in 8 of 11 cells. The shift of such a cell is that of two separate faces with the oxide between them, and not of a bonded gate stack.", "check_against_measurements": "This method missed its check: for six elements, differences between mean shifts were 0.32 V off, where 0.25 was allowed and predicting no change gives 0.44. That supports a large change's direction, and not its size. The other quantities are unchecked. No measured shift was compared for B. No measured shift was compared for Tc.", "limits": "There is no silicon channel, gate metal or fixed charge, and the layer was put at the interface by hand. The potentials have no explicit long-range electrostatics. PET-MAD's energies favour large dipoles more than r²SCAN's do, so it probably exaggerates differences between layers. The slab's free faces can set its gap. The melt's height is fixed by an assumed volume for each oxide, which the added thickness mostly repeats.", "note": "This is one small glass. Its step scatters from glass to glass by 0.6 to 1.2 V, depending on the layer, so only the mean of many is a prediction. A state's shares are as the DFT code divides it among the atoms, and another division would give other shares.", "zero_of_the_shifts": "The blank only adds HfO₂ to HfO₂, which should shift nothing, yet its vacuum step lies 0.26 ± 0.05 V from that of the stack with no layer, for an unknown cause. So the zero of these shifts is unsure by about that much, and those from the blank were mostly more negative than the measured ones.", "r2SCAN": {"vacuum_step_hafnia_less_silica_eV": -2.181, "slab_gap_eV": 0.763, "highest_filled_state_shares": {"O": 0.97, "Si": 0.03, "Hf": 0.0, "Tc": 0.0, "B": 0.0}, "lowest_empty_state_shares": {"O": 0.45, "Si": 0.0, "Hf": 0.04, "Tc": 0.51, "B": 0.0}, "threshold_shift_V": 0.589, "largest_force_left_eV_per_angstrom": 0.494, "dopants": {"B": {"effective_coordination_number": 1.99, "oxygen_bond_angstrom": 1.258, "share_of_its_oxygens_on_Si": 0.0, "share_of_its_oxygens_on_Hf": 0.25}, "Tc": {"effective_coordination_number": 4.27, "oxygen_bond_angstrom": 1.751, "share_of_its_oxygens_on_Si": 0.0, "share_of_its_oxygens_on_Hf": 0.5}}, "Si_O_Si_bridges": 48, "oxygens_on_one_Si": 0, "O_O_bonds": 0}, "structure_from_the_learned_potentials": {"cell_angstrom": [10.5, 10.5, 31.0], "elements": "O O O Si O Si O Si O O O Si Si O Si O Si O O Si O O O Si Si O O O Si Si O Si O Si O Si O Si O Si O O Si O Si O O O O Si O O O O O O O O O O Si O Si O Si O O O O O Si O O O O O Hf O Hf Hf Hf Hf O O O O Hf O O Hf O O Hf O O Hf O O Hf O O O Hf O O O O Hf O Hf Hf O O O Hf O Hf O Hf O Hf O O Hf O O O O O O O O O O Hf Hf O Hf O Hf O O Hf O O O O Tc O O B O Tc O O Tc Tc O O Tc O O O O O O Tc O O O O O B O O O", "tags": "00010110010111000001011011011100011010101001101101001010110000110101000111112111221121212222221222112111212122122211121211122221211211212212211211111111111111111111111111111111", "positions_angstrom": [[5.747, 2.725, 7.404], [1.735, 3.892, 5.436], [0.318, 4.396, 7.582], [6.265, 3.059, 8.882], [6.294, 5.914, 7.264], [4.763, 3.733, 11.347], [1.424, 3.892, 9.835], [0.259, 4.372, 5.955], [9.318, 0.576, 5.174], [8.198, 5.542, 11.948], [5.131, 6.697, 5.168], [9.818, 8.783, 11.023], [0.628, 5.042, 9.019], [0.645, 2.231, 11.755], [8.843, 1.992, 5.834], [10.344, 5.91, 5.551], [7.461, 5.685, 8.366], [9.013, 8.357, 5.814], [1.593, 8.544, 7.538], [6.712, 8.985, 10.833], [6.5, 4.325, 5.213], [5.709, 8.942, 9.542], [10.108, 10.166, 11.878], [5.953, 2.95, 5.815], [1.628, 7.998, 9.046], [6.438, 7.68, 11.798], [3.918, 0.04, 8.401], [9.818, 5.456, 9.913], [9.77, 5.781, 11.524], [4.292, 8.961, 8.764], [9.634, 3.344, 5.344], [9.035, 6.769, 6.016], [1.346, 0.962, 8.206], [1.471, 3.637, 11.437], [5.702, 2.499, 11.949], [6.416, 5.857, 5.635], [0.411, 8.687, 9.838], [2.049, 9.017, 6.055], [6.816, 1.777, 9.696], [10.226, 0.905, 8.237], [6.989, 6.338, 9.754], [4.352, 7.884, 7.507], [3.193, 3.701, 6.164], [1.528, 6.387, 8.957], [6.773, 6.132, 11.363], [0.735, 9.336, 5.198], [3.062, 8.417, 9.695], [3.767, 0.544, 17.159], [9.304, 1.963, 7.403], [6.848, 1.494, 11.305], [8.743, 6.346, 7.588], [9.842, 10.011, 7.51], [8.506, 2.542, 17.041], [4.4, 3.028, 5.25], [8.301, 8.907, 10.432], [3.531, 5.275, 6.645], [4.987, 3.65, 9.724], [0.511, 4.84, 12.109], [7.236, 1.981, 5.499], [2.794, 10.474, 6.163], [9.833, 9.723, 5.91], [7.792, 6.409, 5.06], [9.896, 1.225, 11.36], [8.401, 1.749, 11.821], [3.943, 6.858, 6.271], [9.801, 1.094, 9.758], [7.516, 4.09, 8.683], [10.012, 7.377, 11.845], [2.828, 7.73, 5.458], [3.059, 2.506, 7.286], [2.815, 0.906, 7.515], [0.623, 8.289, 16.878], [5.182, 0.428, 14.35], [2.293, 5.259, 22.204], [3.492, 4.173, 16.162], [0.832, 5.023, 20.365], [0.492, 5.507, 25.509], [5.224, 4.17, 18.332], [4.064, 1.176, 21.791], [0.313, 1.145, 21.752], [2.243, 8.172, 24.404], [7.491, 5.508, 25.509], [0.548, 7.788, 20.368], [2.365, 2.805, 22.319], [7.493, 6.76, 23.926], [9.116, 8.164, 18.614], [9.241, 8.171, 24.407], [6.395, 2.015, 19.755], [7.49, 4.036, 24.121], [5.738, 2.92, 24.411], [0.491, 9.286, 24.122], [9.24, 4.36, 25.936], [7.493, 0.256, 25.515], [7.489, 1.51, 23.934], [2.304, 3.81, 18.647], [0.492, 0.255, 25.516], [5.746, 9.608, 25.937], [2.241, 4.358, 25.939], [7.726, 1.18, 18.43], [2.177, 0.239, 22.028], [7.494, 9.289, 24.118], [5.65, 7.88, 22.303], [5.712, 9.032, 20.537], [8.627, 7.449, 16.067], [5.736, 1.552, 25.888], [10.474, 1.899, 14.805], [2.24, 6.8, 25.877], [0.548, 6.5, 21.85], [5.741, 6.803, 25.879], [3.99, 5.508, 25.507], [7.492, 6.269, 21.825], [3.988, 4.035, 24.119], [9.239, 9.607, 25.94], [9.243, 1.55, 25.888], [9.248, 8.954, 20.581], [9.072, 0.041, 21.986], [5.601, 3.811, 20.417], [2.239, 1.548, 25.89], [9.49, 3.881, 20.444], [5.739, 4.362, 25.933], [2.202, 9.168, 20.613], [3.404, 6.292, 17.821], [3.98, 7.813, 20.357], [2.239, 2.918, 24.414], [0.491, 6.759, 23.924], [3.992, 6.76, 23.924], [2.244, 9.606, 25.935], [7.566, 10.191, 19.89], [9.244, 6.801, 25.881], [0.403, 10.237, 20.274], [9.297, 7.836, 22.284], [0.491, 1.508, 23.932], [7.788, 1.562, 14.729], [5.765, 2.633, 22.197], [9.239, 2.92, 24.413], [4.011, 6.53, 21.844], [3.988, 1.509, 23.932], [5.744, 8.172, 24.405], [9.351, 5.353, 21.902], [3.994, 0.255, 25.515], [3.996, 9.288, 24.121], [9.222, 2.648, 22.245], [7.503, 1.324, 21.579], [0.491, 4.035, 24.122], [8.895, 1.969, 19.866], [8.722, 4.019, 14.395], [6.452, 10.434, 11.538], [9.078, 2.67, 15.319], [5.888, 0.075, 21.913], [5.344, 9.049, 18.367], [8.969, 9.565, 14.291], [10.474, 4.055, 16.3], [3.811, 9.414, 17.556], [5.67, 5.34, 21.893], [5.522, 5.145, 11.76], [9.479, 8.586, 16.969], [3.606, 4.626, 17.764], [7.402, 7.694, 20.471], [3.978, 10.286, 20.338], [2.291, 3.89, 20.828], [10.054, 9.409, 14.87], [6.302, 9.044, 15.835], [6.341, 0.999, 16.764], [3.755, 5.038, 20.324], [8.743, 10.272, 17.134], [3.134, 3.652, 11.757], [6.527, 0.1, 15.261], [7.515, 4.53, 20.448], [3.671, 8.571, 16.121], [9.512, 4.696, 18.531], [3.748, 2.618, 20.383], [0.82, 2.65, 20.431], [9.998, 4.364, 17.419], [2.396, 9.074, 18.517], [7.769, 9.714, 13.877], [2.252, 7.889, 22.293]]}, "structure_after_r2SCAN": {"cell_angstrom": [10.5, 10.5, 31.0], "elements": "O O O Si O Si O Si O O O Si Si O Si O Si O O Si O O O Si Si O O O Si Si O Si O Si O Si O Si O Si O O Si O Si O O O O Si O O O O O O O O O O Si O Si O Si O O O O O Si O O O O O Hf O Hf Hf Hf Hf O O O O Hf O O Hf O O Hf O O Hf O O Hf O O O Hf O O O O Hf O Hf Hf O O O Hf O Hf O Hf O Hf O O Hf O O O O O O O O O O Hf Hf O Hf O Hf O O Hf O O O O Tc O O B O Tc O O Tc Tc O O Tc O O O O O O Tc O O O O O B O O O", "tags": "00010110010111000001011011011100011010101001101101001010110000110101000111112111221121212222221222112111212122122211121211122221211211212212211211111111111111111111111111111111", "positions_angstrom": [[5.747, 2.725, 7.404], [1.735, 3.892, 5.436], [0.318, 4.396, 7.582], [6.276, 3.047, 8.881], [6.294, 5.914, 7.264], [4.778, 3.714, 11.345], [1.425, 3.884, 9.838], [0.259, 4.372, 5.955], [9.318, 0.576, 5.174], [8.211, 5.516, 11.954], [5.131, 6.697, 5.168], [9.827, 8.769, 11.012], [0.637, 5.038, 9.017], [0.653, 2.215, 11.755], [8.843, 1.992, 5.834], [10.344, 5.91, 5.551], [7.461, 5.685, 8.366], [9.013, 8.357, 5.814], [1.593, 8.544, 7.538], [6.726, 8.971, 10.831], [6.5, 4.325, 5.213], [5.705, 8.945, 9.558], [10.129, 10.145, 11.878], [5.953, 2.95, 5.815], [1.638, 7.989, 9.04], [6.468, 7.67, 11.809], [3.918, 0.04, 8.401], [9.827, 5.452, 9.91], [9.779, 5.771, 11.518], [4.293, 8.962, 8.762], [9.634, 3.344, 5.344], [9.035, 6.769, 6.016], [1.346, 0.962, 8.206], [1.478, 3.621, 11.434], [5.711, 2.474, 11.947], [6.416, 5.857, 5.635], [0.417, 8.67, 9.832], [2.049, 9.017, 6.055], [6.83, 1.762, 9.697], [10.226, 0.905, 8.237], [7.004, 6.334, 9.762], [4.352, 7.884, 7.507], [3.193, 3.701, 6.164], [1.541, 6.377, 8.954], [6.788, 6.118, 11.367], [0.735, 9.336, 5.198], [3.066, 8.412, 9.692], [4.605, -0.616, 17.505], [9.304, 1.963, 7.403], [6.865, 1.476, 11.306], [8.743, 6.346, 7.588], [9.842, 10.011, 7.51], [9.146, 1.938, 17.493], [4.4, 3.028, 5.25], [8.312, 8.896, 10.421], [3.531, 5.275, 6.645], [5.001, 3.631, 9.727], [0.514, 4.824, 12.107], [7.236, 1.981, 5.499], [2.794, 10.474, 6.163], [9.833, 9.723, 5.91], [7.792, 6.409, 5.06], [9.905, 1.206, 11.364], [8.412, 1.73, 11.842], [3.943, 6.858, 6.271], [9.803, 1.076, 9.763], [7.516, 4.09, 8.683], [10.009, 7.367, 11.842], [2.828, 7.73, 5.458], [3.059, 2.506, 7.286], [2.815, 0.906, 7.515], [1.694, 8.345, 16.889], [5.571, 0.012, 14.949], [3.371, 4.215, 22.637], [4.581, 2.927, 16.604], [1.945, 4.042, 20.765], [1.581, 4.472, 25.895], [6.296, 3.151, 18.779], [5.206, 0.111, 22.183], [1.45, 0.152, 22.153], [3.332, 7.137, 24.79], [8.58, 4.473, 25.895], [1.598, 6.802, 20.75], [3.265, 1.761, 22.695], [8.581, 5.725, 24.312], [10.456, 7.646, 18.82], [10.33, 7.136, 24.793], [7.367, 1.014, 20.253], [8.578, 3.001, 24.507], [6.827, 1.885, 24.797], [1.579, 8.251, 24.508], [10.329, 3.325, 26.322], [8.582, -0.78, 25.901], [8.578, 0.474, 24.32], [3.382, 2.753, 19.105], [1.58, -0.78, 25.902], [6.835, 8.573, 26.323], [3.33, 3.323, 26.325], [8.635, 0.346, 18.773], [3.313, -0.784, 22.421], [8.583, 8.254, 24.504], [6.806, 6.848, 22.647], [6.828, 8.035, 20.845], [9.988, 6.762, 16.33], [6.825, 0.517, 26.274], [10.471, 1.554, 14.812], [3.328, 5.765, 26.263], [1.581, 5.541, 22.24], [6.83, 5.768, 26.265], [5.079, 4.473, 25.893], [8.57, 5.326, 22.186], [5.077, 3.0, 24.505], [10.328, 8.572, 26.326], [10.332, 0.515, 26.274], [10.34, 8.015, 20.887], [10.184, -0.952, 22.311], [6.668, 2.832, 20.873], [3.328, 0.513, 26.276], [10.528, 2.9, 20.811], [6.828, 3.327, 26.319], [3.299, 8.159, 20.975], [4.432, 5.169, 18.089], [5.113, 6.803, 20.741], [3.328, 1.882, 24.8], [1.58, 5.724, 24.31], [5.08, 5.725, 24.31], [3.333, 8.571, 26.32], [8.612, 9.26, 20.23], [10.332, 5.766, 26.267], [1.551, 9.282, 20.663], [10.362, 6.838, 22.641], [1.58, 0.473, 24.318], [7.825, 1.555, 15.28], [6.845, 1.618, 22.618], [10.328, 1.885, 24.799], [5.114, 5.554, 22.236], [5.077, 0.474, 24.318], [6.833, 7.137, 24.791], [10.42, 4.357, 22.276], [5.082, -0.78, 25.901], [5.085, 8.253, 24.507], [10.318, 1.634, 22.604], [8.595, 0.313, 21.954], [1.58, 3.0, 24.508], [9.875, 1.063, 20.193], [9.005, 3.928, 15.178], [6.497, 10.41, 11.574], [9.338, 2.385, 15.734], [6.993, -0.969, 22.291], [6.384, 8.029, 18.689], [9.527, 9.41, 14.5], [11.127, 3.422, 16.569], [4.81, 8.267, 17.887], [6.75, 4.34, 22.316], [5.542, 5.124, 11.758], [10.563, 8.111, 17.135], [4.678, 3.515, 18.156], [8.55, 6.718, 20.762], [5.076, 9.283, 20.687], [3.333, 2.908, 21.28], [10.551, 8.892, 14.977], [7.115, 8.58, 15.928], [7.03, 0.305, 17.341], [4.786, 4.044, 20.733], [9.536, 9.606, 17.375], [3.145, 3.635, 11.751], [7.036, -0.261, 15.662], [8.564, 3.584, 20.823], [4.738, 7.392, 16.467], [10.622, 3.869, 18.981], [4.786, 1.653, 20.876], [1.88, 1.676, 20.787], [10.895, 3.654, 17.773], [3.454, 7.831, 18.91], [8.384, 9.922, 14.188], [3.342, 6.852, 22.651]]}, "run_times": ["melt and quench of 2 cells with the learned potential PET-MAD, 64 runs (176 atoms): 3,810 to 7,221 s each on 4 vCPUs (AMD EPYC).", "r²SCAN relaxation, 127 runs (176 atoms): 197 to 989 s each on 16 vCPUs (AMD EPYC, Intel Xeon).", "HSE06 single point, 3 runs (176 atoms): 1,290 to 1,454 s each on 16 vCPUs (AMD EPYC, Intel Xeon)."]}